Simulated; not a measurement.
{"formula": "Mg2FeTeO6", "space_group": "P1", "property": "band gap", "method": {"name": "HSE06, without phonons or spin–orbit coupling, but for the values that name the coupling", "program": "dft", "known_error": "In our tests on 44 magnetic insulators of 3d metals, HSE06 missed the measured gap, mostly an edge of absorption, by 0.7 eV on average, and was usually too wide."}, "notes": ["Those differ slightly, which adds to the error of any difference between the runs, and can by itself fail a check.", "Whether the gap is direct is judged in the zone of the magnetic cell, which is twice as large as the crystal's primitive cell and folds its bands.", "That is with the moments along c, and is only an estimate, since a magnet's band edges may be other states in the two methods.", "The remaining notes are on the crystal's structure and ground state.", "r²SCAN+U can choose the wrong magnetic order, or give one to a crystal that really has none."], "structure": {"cell": {"a": 5.156, "b": 5.18, "c": 5.507, "alpha": 117.1, "beta": 91.07, "gamma": 119.43}, "sites": [["Mg", "1a", 0, 0, 0], ["Mg", "1a", 0.4911, 0.9807, 0.4755], ["Fe", "1a", 0.2818, 0.5599, 0.8455], ["Te", "1a", 0.7951, 0.5859, 0.3857], ["O", "1a", 0.0569, 0.4746, 0.1795], ["O", "1a", 0.1736, 0.0466, 0.6515], ["O", "1a", 0.4223, 0.1193, 0.1815], ["O", "1a", 0.5995, 0.7678, 0.6544], ["O", "1a", 0.6901, 0.7505, 0.1725], ["O", "1a", 0.8855, 0.472, 0.6578]], "relaxed_in": "r²SCAN+U (U = 2.5 eV on Fe)", "starting_structure": "a calculated one from the Alexandria database"}, "values": {"band_gap_eV": 2.02, "gap_type": "indirect, but nearly direct", "least_direct_gap_eV": 2.03, "band_gap_with_spin_orbit_eV": 2.02, "sizes_of_the_largest_moments_within_atomic_spheres_μB": {"Fe": 3.41}}, "ground_state": {"method": "r²SCAN+U", "program": "dft", "energy_above_hull_meV_per_atom": 61, "band_gap_eV": 1.52, "band_gap_with_spin_orbit_eV": 1.53, "magnetic_order": "antiferromagnetic"}, "notes_on_the_results": {"notes": ["Spin–orbit coupling doesn't change the gap in r²SCAN+U on this structure, and so is taken not to change HSE06's."]}, "run_times": {"this_property": ["HSE06 single point (20 atoms, 32 k-points, spin-polarised): 88 s on 16 vCPUs (AMD EPYC).", "PBEsol+U single point, 2 runs (20 atoms, 12 k-points, spin-polarised): 11 to 17 s each on 4 vCPUs (AMD EPYC).", "PBEsol+U search for the lowest filling of the orbitals (20 atoms, 12 k-points, spin-polarised, light settings): 43 s on 4 vCPUs (AMD EPYC).", "HSE06 single point (20 atoms, 32 k-points, spin-polarised): 6.3 min on 16 vCPUs (AMD EPYC).", "Together these used 2.1 vCPU-hours."]}}